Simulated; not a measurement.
{"formula": "Sr3Ni2Sn4", "space_group": "C2/m", "property": "orbital make-up of the electronic states", "method": {"name": "r²SCAN, with Löwdin's projections of the states", "program": "our DFT code", "known_error": "In our tests on 61 crystals, our DFT code and VASP agreed within 0.05 eV on a centre and 1 point on a share nine times in ten, but another choice of orbitals often changes a share by 10 to 60% of itself, and typically moves a centre by 0.1 eV, or by 0.3 for an early metal's d and 0.7 for a metal's p."}, "notes": ["Our DFT code projects the states on free atoms' orbitals, made orthogonal by Löwdin's method, and our own script averages over energy, so counts and shares are approximate.", "A shell's centre is the mean energy of the middle 80% of its filled states, over all its element's atoms, and its marks are the means around their 10% and 90% points. Its count includes its share of the bonds, so a formally empty shell has one too.", "Energies are from the Fermi level, and states are counted down to −12 eV, or −17 for Sn 5s and Sn 5p. A shell may have gaps between its marks, so its centre is a mean and needn't be a level. Weight in a distant band can pull a mark far out, and the centre too.", "Densities of states are of both spins, and are converged to about 5%, except beside narrow peaks and in dips. Those at the Fermi level are averaged over about 0.1 eV, so beside a steep edge they take in its tail.", "The rest of the states lies in shells that aren't named, such as most elements' outer s, or in no orbital, as between the atoms. Most metals' empty p shells aren't projected on, so their neighbours' counts and shares take in part of that weight.", "The empty d shell of Sr is projected on for the shares, and not for the counts.", "The d shell of Sr is wide enough to take in part of the neighbours' states, so its weight at the Fermi level can be too high.", "These states are calculated without spin–orbit coupling, which would split Sn 5p."], "structure": {"cell": {"a": 11.754, "b": 4.661, "c": 8.998, "beta": 104.87}, "sites": [["Sr", "2a", 0, 0, 0], ["Sr", "4i", 0.3912, 0, 0.3107], ["Ni", "4i", 0.3136, 0, 0.6464], ["Sn", "4i", 0.1245, 0, 0.4138], ["Sn", "4i", 0.2838, 0, 0.9145]], "relaxed_in": "r²SCAN", "starting_structure": "a calculated one from the Alexandria database"}, "values": {"filled_shells": {"Ni 3d": {"electrons_per_atom": 9.0, "centre_eV": -1.64, "lower_mark_eV": -2.5, "upper_mark_eV": -0.8}, "Sn 5s": {"electrons_per_atom": 1.6, "centre_eV": -7.35, "lower_mark_eV": -8.9, "upper_mark_eV": -3.7}, "Sn 5p": {"electrons_per_atom": 3.3, "centre_eV": -2.23, "lower_mark_eV": -4.6, "upper_mark_eV": -0.5}}, "states_at_the_fermi_level_per_eV_per_atom": 0.54, "mean_states_per_eV_per_atom_in_ranges_from_the_fermi_level": {"−1.5 to 0 eV": 0.91, "−0.3 to 0 eV": 0.59, "0 to 0.3 eV": 0.44, "0 to 1.5 eV": 0.44}, "shares_at_the_fermi_level_percent": {"Sn 5p": 37, "Sr 4d": 27, "Ni 3d": 26, "Sn 5s": 4, "the rest": 6}, "states_at_the_fermi_level_per_eV_per_atom_of_its_element": {"Sr 4d": 0.44, "Ni 3d": 0.64, "Sn 5s": 0.046, "Sn 5p": 0.45}}, "ground_state": {"method": "r²SCAN", "program": "our DFT code", "energy_above_hull_meV_per_atom": 55, "magnetic_order": "none"}, "notes_on_the_results": {"notes": ["Within 1.5 eV of the Fermi level the density of states, per eV and atom and averaged over about 0.1 eV, is highest (1.85) at the lower end of that range. Within 1.5 eV of the Fermi level it is lowest (0.35) at +1.35 eV."]}, "run_times": {"this_property": ["Our DFT code, r²SCAN single point with density of states, 2 runs (9 atoms, 256 k-points, 1,800-point k-mesh for the density of states): 45 to 49 s each on 16 vCPUs (AMD EPYC).", "Of these, the runs added for the analysis of the shells (methods run: r²SCAN) used 12 vCPU-minutes.", "Of these, the runs added for the analysis of the Fermi level (methods run: r²SCAN) used 13 vCPU-minutes.", "A calculation may also rest on runs that weren't added for it."]}}